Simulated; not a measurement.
{"formula": "TiCoGa5", "space_group": "P4/mmm", "property": "phonon-limited electrical resistivity", "method": {"name": "Harmonic phonons and their coupling to the electrons by linear response in r²SCAN, without spin–orbit coupling, and then the Boltzmann equation, whose result our own script scales to the converged plasma energy", "program": "dft", "known_error": "In our tests it gave 0.35 to 1.6 times the measured resistivities of 37 compounds, and typically 0.85 times."}, "notes": ["The mesh of phonons stands for a supercell 12 Å wide. The electrons' smearing of 0.4 eV, with which the phonons were calculated, can hide a weak charge-density wave. For the sums over the Fermi surface, the phonons and their coupling were interpolated onto a much denser mesh.", "The resistivity that is given without an axis is the inverse of the conductivity's mean over directions, the mean free path is a mean too, and the plasma energy a root mean square.", "The mean free path isn't scaled to the converged plasma energy, and its convergence with the mesh for the Fermi surface wasn't checked. With an eighth of the points on the mesh for the Fermi surface, the resistivity comes out within 1%, and the wire's differs by under 1%. The full mesh's density of states is within 3% of the converged one. The phonons' own mesh wasn't refined. At q = (0.5, 0, 0), q = (0.5, 0, 0.5), q = (0.5, 0.5, 0) and q = (0.5, 0.5, 0.5) in the reciprocal axes of the cell that is given, where a distortion would double the primitive cell, the phonons are merely interpolated, so an instability there could be missed.", "In our tests on 20 superconductors, λ in r²SCAN was typically 1.5 times the value inferred from experiment."], "values": {"resistivity_300K_microohm_cm": 19, "resistivity_by_axis_300K_microohm_cm": {"a": 16, "c": 29}, "resistivity_rise_300K_percent_per_K": 0.36, "resistivity_77K_microohm_cm": 2.9, "resistivity_of_8nm_wire_along_best_of_three_axes_300K_microohm_cm": 28, "current_weighted_mean_free_path_300K_nm": 7.9, "drude_lifetime_300K_fs": 11, "electronic_thermal_conductivity_by_wiedemann_franz_300K_W_per_m_K": 38, "plasma_energy_eV": 4.8, "plasma_energy_by_axis_eV": {"a": 5.3, "c": 3.6}, "root_mean_square_fermi_speed_1e6_m_per_s": 0.6, "states_of_both_spins_at_fermi_level_per_eV_per_atom": 0.36, "electron_phonon_coupling_lambda": 0.41, "transport_electron_phonon_coupling": 0.41, "phonon_energy_below_which_half_of_the_transport_coupling_lies_meV": 17, "phonon_energy_below_which_half_of_the_resistivity_at_77K_lies_meV": 15}, "structure": {"cell": {"a": 4.03, "c": 6.429}, "sites": [["Ti", "1a", 0, 0, 0], ["Co", "1b", 0, 0, 0.5], ["Ga", "1c", 0.5, 0.5, 0], ["Ga", "4i", 0, 0.5, 0.2974]], "relaxed_in": "r²SCAN", "starting_structure": "a calculated one from the Materials Project"}, "ground_state": {"method": "r²SCAN", "program": "dft", "energy_above_hull_meV_per_atom": 0, "magnetic_order": "none"}, "notes_on_the_results": {"notes": ["In μΩ cm, the resistivity is 1207 times the transport coupling, λ_tr, over the square of the plasma energy in eV, times 0.95 for how fully 300 K excites the phonons, and times 0.94 for the rest: the current favours the states that scatter least, and the bands change within kT of the Fermi level. The rise with temperature and the value at 77 K are by Ziman's formula, which at 77 K lay 10 to 80% above the full Boltzmann equation in our tests.", "The wire is a square one along a, the best of three directions at right angles, whose walls scatter every electron diffusely. Wires in other directions may differ: in our two tests on cubic metals, they gave up to 7% more in NiAl, and about twice as much in ReO₃."]}, "run_times": {"this_property": ["r²SCAN single point, 2 runs (7 atoms): 7 s (96 k-points) and 16 s (810 k-points) on 4 vCPUs (Intel Xeon).", "r²SCAN relaxation (7 atoms, 384 k-points, 3 steps): 15 s on 4 vCPUs (Intel Xeon).", "r²SCAN DFPT electron–phonon coupling with its ground state, Boltzmann resistivity and Eliashberg equations (7 atoms, 486 k-points, 18-point q-mesh, 9,216-point fine k- and q-mesh): 8.8 min on 60 vCPUs (Intel Xeon).", "Together these used 8.8 vCPU-hours."]}}